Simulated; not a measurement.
{"formula": "Ti6Ru7Al16", "space_group": "Fm-3m", "property": "surface energy and work function", "of": {"face": "(1 0 0)", "terminations": ["Ti4Ru3, with 4 Al at 1.45 Å beneath it as cut", "4 Al, with 4 Al at 0.46 Å and Ti at 1.06 Å beneath it as cut"]}, "method": {"name": "r²SCAN on a slab", "program": "dft", "known_error": "In our r²SCAN tests on four faces of Fe and Ni, work functions were 0.25 to 1.0 eV too low, and Fe's mean surface energy matched measurement; other magnets' are untested."}, "notes": ["The surface stress is rough: in our test on one face of a metal, it went from 0.8 to 1.9 N/m with the mesh and the thickness.", "The moments are sizes, for each element's outermost atoms, however deep those lie. Each is within a sphere whose radius is about 0.4 of its atom's shortest bond, so a change in that bond at the face changes the value by that alone.", "The cut breaks 21.9 Ti–Al (2.78 to 2.90 Å), 16.4 Ru–Al (2.47 to 2.65 Å), 5.5 Al–Al (2.90 Å), 5.5 Ti–Ru (3.05 Å) and 5.5 Ti–Ti (3.57 Å) bonds per nm², for the two new faces together.", "The slab's two sides differ, so its energy and stress are their means, and any pair of numbers is in the order of the terminations.", "The slab is bare and stoichiometric. A learned potential (PET-OMat) chose its cut and starting positions, from which r²SCAN relaxed it, with its middle held. A reconstruction may have been missed, and no other thickness was tried.", "The remaining notes are on the crystal's structure and ground state.", "r²SCAN can give a metal moments that are too large, or that the real one lacks, and can choose the wrong order."], "caution": "Some of these results are doubtful; see the notes after them.", "structure": {"cell": {"a": 12.073}, "sites": [["Ti", "24e", 0.2905, 0, 0], ["Ru", "4a", 0, 0, 0], ["Ru", "24d", 0, 0.25, 0.25], ["Al", "32f", 0.12, 0.12, 0.12], ["Al", "32f", 0.3414, 0.3414, 0.3414]], "relaxed_in": "r²SCAN", "starting_structure": "a calculated one from the Materials Project", "slab": {"atoms": 58, "thickness_A": 12.0, "surface_cell": {"a": 8.55, "b": 8.55, "gamma": 90.0}}}, "values": {"mean_surface_energy_J_per_m2": 2.08, "work_function_eV": [3.82, 3.82], "mean_tensile_surface_stress_averaged_over_directions_N_per_m": 1.7, "outer_atoms_move_out_from_slab_middle_A": [{"Ti": -0.35, "Ru": -0.03}, {"Al": -0.25}], "moment_within_spheres_of_topmost_atoms_μB": [{"Ti": 0.48}, {"Ti": 0.04}], "their_moment_within_spheres_in_the_crystal_μB": [{"Ti": 0.54}, {"Ti": 0.6}]}, "ground_state": {"method": "r²SCAN", "program": "dft", "energy_above_hull_meV_per_atom": 97, "magnetic_order": "antiferromagnetic", "kind_of_order_is_decided_in_this_method": false}, "notes_on_the_results": {"notes": ["Those differ slightly, which adds to the error of any difference between the runs, and can by itself fail a check.", "The slab was started in the crystal's magnetic order, and no other was tried, but the spins of some Ti atoms near a face turned over.", "Another cut of this face, which the learned potential puts about as low or lower, wasn't calculated to the end or failed a check.", "The remaining notes are on the crystal's structure and ground state.", "The magnetic order is undecided, since the lowest states are too close to rank with confidence.", "In its magnetic order, a distortion strains the crystal by up to 0.2% and shifts atoms by up to 0.01 Å, which is averaged out in the structure that is given."]}, "run_times": {"this_property": ["The learned potential PET-OMat, first guess at the structure, which DFT may not use (58 atoms): 12 s on 4 vCPUs (AMD EPYC).", "The learned potential PET-OMat, screening and relaxations of candidate slabs, 5 runs: from 9 s (at most 96 atoms) to 7.4 min (at most 175 atoms, 6 faces) on 16 vCPUs (AMD EPYC), summing to 14 min.", "r²SCAN relaxation in a fixed cell, 4 runs (spin-polarised, cell with vacuum): from 4.1 min (58 atoms, 25 k-points, 6 steps) to 29 min (116 atoms, 15 k-points, 17 steps) on 16 vCPUs (AMD EPYC), summing to 60 min.", "r²SCAN single point, 8 runs (spin-polarised): from 1.8 min (58 atoms, 294 k-points) to 14 min (116 atoms, 35 k-points, cell with vacuum) on 16 vCPUs (AMD EPYC), summing to 44 min.", "r²SCAN relaxation in a fixed cell (58 atoms, 25 k-points, spin-polarised, cell with vacuum, 4 steps): 36 min on 16 vCPUs (Intel Xeon).", "Together these used 41 vCPU-hours.", "These runs were for 5 cuts of its faces together."]}}